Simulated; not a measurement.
{"formula": "Cs3Tb2DyS6", "space_group": "C2/m", "property": "point defect", "of": {"defect": "V on Dy's site"}, "method": {"name": "r²SCAN+rVV10 supercell at one k-point, searched from several starting structures in PBEsol, corrected for its size, and set against HSE06's band edges", "program": "VASP 6.6.1, with our DFT code for the band edges and the permittivity, and pydefect 0.10.1 for the correction", "known_error": "Twenty-nine levels of Ti to Cu, nearly all in tetrahedral semiconductors, were 0.2 eV from measured ones on average, but both in gaps of over 3.5 eV were 0.8 too high; formation energies were 0.5 eV off for Schottky and Frenkel pairs, nearly all in halides, and a like calculation of neutral oxygen vacancies was 0.8 eV off."}, "notes": ["Charges from +2 to −2 were calculated, in a supercell of 48 atoms whose images lie 11.7 Å apart. There, at one mean-value k-point, away from Γ, VASP relaxed 26 defect structures with PBEsol, and then, with r²SCAN+rVV10, the best at each charge that the defect held. A relaxation stops, often at its first step in the second functional, once it is predicted to gain under 4 meV more in the first or 8 meV in the second, and that gain is counted. One that runs out of steps may have up to 50 meV left. The size correction (after Kumagai and Oba) uses a static permittivity of 8.8 to 13.4 by axis.", "Where V has a partly filled d or f shell, its levels are less sure, since r²SCAN misplaces such a shell.", "The remaining notes are on the crystal's structure and ground state.", "Tb and Dy are calculated as trivalent, with their 4f electrons held in the core, so those moments and levels are left out. Their PAW files are pslibrary's, regenerated with an added f projector that was set by agreement with VASP.", "The gap in r²SCAN+rVV10 is usually too narrow, but the 4f levels that are left out, above all Pr's and Tb's, can really lie inside a wide gap, and make the real one narrower still."], "caution": "Some of these results are doubtful; see the notes after them.", "structure": {"cell": {"a": 7.043, "b": 12.2, "c": 8.36, "beta": 106.31}, "sites": [["Cs", "2a", 0, 0, 0], ["Cs", "4g", 0, 0.3331, 0], ["Tb", "4h", 0, 0.1666, 0.5], ["Dy", "2d", 0, 0.5, 0.5], ["S", "4i", 0.2291, 0, 0.6835], ["S", "8j", 0.2271, 0.334, 0.6833]], "relaxed_in": "r²SCAN+rVV10", "starting_structure": "a calculated one from the Alexandria database"}, "values": {"host_band_gap_eV": 2.99, "stable_charges": [2, 1, 0, -1], "transition_levels": [{"charges": "+2/+1", "above_valence_band_eV": 0.32, "below_conduction_band_eV": 2.68}, {"charges": "+1/0", "above_valence_band_eV": 0.86, "below_conduction_band_eV": 2.13}, {"charges": "0/-1", "above_valence_band_eV": 1.97, "below_conduction_band_eV": 1.02}], "formation_energy_with_fermi_level_at_valence_band_top_eV": {"+2": -0.08, "+1": 0.24, "0": 1.1, "-1": 3.07}, "formation_energy_with_fermi_level_in_mid_gap_eV": 1.1, "growth_for_these_energies": {"favours_the_defect": "most", "chemical_potentials_from_elements_at_0_K_eV": {"V": -1.44, "Dy": -4.51}, "in_equilibrium_with": ["solid CsDyS₂ from the Materials Project", "solid VS from the Materials Project", "solid Cs₃VS₄ from the Materials Project"]}, "unpaired_electrons_outside_4f_shells": {"+2": 0, "+1": 1, "0": 2, "-1": 3}, "capture_of_a_carrier": {"charge_before": -1, "captures": "hole", "zero_phonon_line_eV": 1.97, "relaxation_energy_eV": 0.5, "mean_phonon_energy_meV": 29, "huang_rhys_factor": 17.2, "classical_barrier_to_nonradiative_capture_eV": 1.1, "emission_peak_if_radiative_eV": 1.47, "emission_width_at_300_K_eV": 0.4}}, "ground_state": {"method": "r²SCAN+rVV10", "program": "our DFT code", "energy_above_hull_meV_per_atom": 3, "magnetic_order_without_4f_moments": "none"}, "notes_on_the_results": {"notes": ["Aligned by the mean electrostatic potential, HSE06's valence-band top lies 0.37 eV below r²SCAN+rVV10's, and its conduction-band bottom 0.22 eV above r²SCAN+rVV10's, whose gap is 2.40 eV with the supercell's settings. The 4f electrons of Tb and Dy are held in the core, so any band edge, level or trapping that they would bring is left out. Unless it is said below, a deep level stays put while those edges move, so its depth changes by that edge's shift.", "At a charge of +2, it has 5 S at 2.23 to 2.46 Å, where Dy had 6 S at 2.76 Å (of which 1 S is now 3.07 Å away), and lies 0.3 Å off the site. At a charge of +1, with one unpaired electron and 86% of the atoms' spin on one V, it has 6 S at 2.44 to 2.53 Å, where Dy had 6 S at 2.76 Å. At a charge of 0, with two unpaired electrons and 93% of the atoms' spin on one V, it has 6 S at 2.58 Å, where Dy had 6 S at 2.76 Å. At a charge of −1, with three unpaired electrons and 96% of the atoms' spin on one V, it has 6 S at 2.68 Å, where Dy had 6 S at 2.76 Å.", "These energies put the crystal 3 meV per atom above its competing phases of other formulas, which is within the functional's error, so it is taken as level with them, which narrows the chemical potentials' range or fixes them.", "At a charge of −1 the defect can capture a hole from the valence-band top, which frees 1.97 eV. The atoms then move, by 2.0 amu^½ Å in mass-weighted distance, and give 0.50 eV to phonons, so the emission peaks at 1.47 eV. Of that relaxation, 0.22 eV is the correction for the cell's size, mostly for the ions' polarisation beyond it. The motion and its forces are only those within the cell. By the forces that set off that motion, the phonons' mean energy is 29 meV, and so the Huang–Rhys factor is 17. That makes the band 0.28 eV wide at half its height in the cold, and 0.40 eV at 300 K. The two states' parabolas cross 1.1 eV up, which is the classical barrier to capture without light. Any error in HSE06's gap passes into these energies. Stiff modes rule the phonons' mean energy, so the Huang–Rhys factor is a lower bound. This isn't the light of a transition within V's own d or f shells, which wasn't calculated. In our tests in GaN, this method's emission peaks were 0.15 to 0.9 eV too low.", "With the Fermi level less than 0.04 eV above the valence-band top its energy is below zero, so it would form until it had pushed the Fermi level back.", "The level (+2/+1) lies inside r²SCAN's own valence band, and would leave the gap if it moved with that edge to HSE06's. Only the nearest neighbours are listed, so longer bonds may be left out. HSE06 often makes so wide a gap too narrow, by a few tenths of an eV or, in the widest, by over 2 eV, so levels may lie further from one edge or both than is given, and one just inside the true gap may be missed. The edges' error also passes into the formation energies of charged states, and of those with a shallow or localised carrier."]}, "run_times": {"this_property": ["Our DFT code, r²SCAN single point, 2 runs (12 atoms): 14 s (30 k-points) and 31 s (108 k-points) on 4 vCPUs (Intel Xeon).", "Our DFT code, r²SCAN single point with band energies, 2 runs (12 atoms, 30 k-points): 10 s (bands at 51 k-points) and 17 s (bands at 77 k-points) on 16 vCPUs (Intel Xeon).", "Our DFT code, r²SCAN single point with band energies, 2 runs (12 atoms): 23 s (4×4×4 k-mesh, bands at 4 k-points) and 28 s (30 k-points, bands at 36 k-points) on 4 vCPUs (Intel Xeon).", "Our DFT code, HSE06 single point with band energies (12 atoms, 30 k-points, bands at 3 k-points): 3.1 min on 16 vCPUs (Intel Xeon).", "Our DFT code, r²SCAN DFPT Γ-point phonons, permittivity and Born charges with their ground state (12 atoms, 48 k-points, 4×4×4 k-mesh for the field's response in a reduced basis, 288-point k-mesh for the sum of the electric susceptibility): 9.8 min on 16 vCPUs (Intel Xeon).", "pydefect, finite-size charge corrections, 27 runs: 1 to 2 s each on 4 vCPUs (AMD EPYC), summing to 44 s.", "Its runs, timed or not, include those on the perfect crystal, and any on an element, but not those behind its hull of competing phases."]}}